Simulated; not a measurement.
{"formula": "HfO2", "space_group": "I4_1/amd", "property": "phonon spectrum", "method": {"name": "harmonic phonons by finite displacements in r²SCAN", "program": "The DFT code for the forces and phonopy 4.13 for the interpolation, with our own scripts for the force constants and sums", "known_error": "In our tests of r²SCAN on insulators without moments, the highest optical frequency at Γ, without any longitudinal shift, was typically 1.3% from the measured one (91 crystals) and the entropy at 298 K 1.2% (62), with nine in ten within about 6 and 4%, but one soft polar mode was 30% too low."}, "notes": ["The force constants are from frozen waves at 10 distinct wavevectors, on a superlattice that is at least 11 Å across.", "The LO–TO splitting is from Born charges and ε∞ found by perturbation theory with r²SCAN.", "The optical frequencies at Γ are without the shift of the longitudinal modes.", "The sums over the modes are given whether or not the crystal survives to each temperature, and leave out anharmonicity and thermal expansion.", "An instability between the calculated wavevectors could be missed, as could a weak one to a uniform strain.", "The Debye temperature is that of a Debye spectrum with the same mean frequency, and can lie far from the usual one, which rests on the sound waves.", "The dispersion's lines are in the reciprocal axes of the conventional cell, and run from Γ up to the wave that doubles the primitive cell. A point with * is interpolated, which is least sure for the lowest branches, and can make a real mode imaginary. At ζ = 0 the longitudinal modes have their shift for that direction.", "Wavevectors q are in the reciprocal axes of the conventional cell.", "The values leave out spin–orbit coupling.", "The remaining notes are on the crystal's structure and ground state.", "The gap in r²SCAN is typically 20 to 30% too narrow, by our tests."], "structure": {"origin_choice": 2, "cell": {"a": 3.993, "c": 10.546}, "sites": [["Hf", "4a", 0, 0.75, 0.125], ["O", "8e", 0, 0.25, 0.0771]], "relaxed_in": "r²SCAN", "starting_structure": "a calculated one from the Open Quantum Materials Database"}, "values": {"has_imaginary_modes": false, "highest_frequency_cm-1": 807, "optical_frequencies_at_gamma_cm-1": [117, 117, 166, 166, 225, 272, 272, 365, 481, 481, 504, 533, 554, 655, 655], "highest_longitudinal_frequency_at_gamma_cm-1": 772, "frequencies_at_zone_boundary_cm-1": {"q = (0, 0, 1)": [36, 36, 117, 117, 158, 158, 162, 162, 278, 278, 479, 479, 494, 494, 608, 608, 655, 655], "q = (1/2, 0, 1/2)": [63, 96, 123, 159, 185, 193, 258, 259, 259, 298, 410, 434, 464, 476, 519, 654, 759, 787], "q = (1/2, 1/2, 0)": [110, 110, 152, 152, 216, 216, 253, 253, 346, 346, 389, 389, 452, 452, 649, 649, 807, 807]}, "dispersion_cm-1": {"(ζ, 0, 0)": {"ζ = 0": [0, 0, 0, 117, 117, 166, 166, 225, 272, 312, 365, 481, 504, 533, 554, 655, 655, 772], "ζ = 1/4*": [47, 58, 116, 125, 153, 193, 206, 224, 274, 323, 359, 480, 482, 488, 525, 658, 726, 791], "ζ = 1/2": [63, 99, 123, 156, 170, 219, 240, 257, 259, 315, 401, 438, 461, 476, 520, 654, 759, 787], "ζ = 3/4*": [59, 92, 127, 133, 158, 196, 203, 210, 277, 279, 444, 457, 482, 485, 519, 657, 705, 754], "ζ = 1": [36, 36, 117, 117, 158, 158, 162, 162, 278, 278, 479, 479, 494, 494, 608, 608, 655, 655]}, "(ζ, ζ, 0)": {"ζ = 0": [0, 0, 0, 117, 117, 166, 166, 225, 272, 312, 365, 481, 504, 533, 554, 655, 655, 772], "ζ = 1/8*": [35, 55, 84, 137, 137, 160, 201, 222, 271, 322, 359, 484, 496, 515, 528, 659, 708, 776], "ζ = 1/4": [79, 94, 138, 152, 176, 186, 210, 266, 267, 341, 350, 432, 465, 514, 562, 666, 768, 787], "ζ = 3/8*": [107, 111, 133, 181, 196, 207, 226, 263, 320, 351, 356, 419, 431, 490, 613, 665, 799, 800], "ζ = 1/2": [110, 110, 152, 152, 216, 216, 253, 253, 346, 346, 389, 389, 452, 452, 649, 649, 807, 807]}, "(0, 0, ζ)": {"ζ = 0": [0, 0, 0, 117, 117, 166, 166, 225, 272, 272, 481, 481, 504, 533, 554, 637, 655, 655], "ζ = 1/4*": [14, 14, 42, 117, 117, 165, 165, 221, 273, 273, 481, 481, 499, 529, 562, 635, 655, 655], "ζ = 1/2": [26, 26, 83, 117, 117, 164, 164, 209, 275, 275, 480, 480, 490, 520, 577, 630, 655, 655], "ζ = 3/4*": [33, 33, 117, 117, 123, 163, 163, 188, 277, 277, 479, 479, 488, 506, 593, 620, 655, 655], "ζ = 1": [36, 36, 117, 117, 158, 158, 162, 162, 278, 278, 479, 479, 494, 494, 608, 608, 655, 655]}}, "density_of_states": {"bin_width_cm-1": 50, "percent_of_modes": [1, 7, 11, 12, 11, 9, 5, 3, 7, 9, 6, 2, 2, 5, 2, 7, 1]}, "mean_frequency_cm-1": 356, "mean_frequency_by_element_cm-1": {"Hf": 171, "O": 449}, "debye_temperature_of_the_mean_frequency_K": 684, "widest_gap_cm-1": 0, "zero_point_energy_meV_per_atom": 66.3, "vibrational_free_energy_meV_per_atom": {"50 K": 66, "100 K": 64, "200 K": 55, "298 K": 37, "600 K": -52, "1000 K": -225}, "vibrational_entropy_J_per_K_mol_atoms": {"50 K": 1.5, "100 K": 5.3, "200 K": 13.5, "298 K": 20.4, "600 K": 35.3, "1000 K": 47.4}, "isochoric_heat_capacity_J_per_K_mol_atoms": {"50 K": 3.2, "100 K": 8.4, "200 K": 15.3, "298 K": 19.0, "600 K": 23.1, "1000 K": 24.2}, "isochoric_specific_heat_at_298_K_J_per_g_K": 0.271, "mean_on_site_force_constant_N_per_m": {"Hf": 404, "O": 229}, "rms_displacement_along_one_axis_at_298_K_Å": {"Hf": 0.059, "O": 0.085}, "rms_displacement_along_one_axis_at_0_K_Å": {"Hf": 0.027, "O": 0.056}, "rms_displacement_by_axis_at_298_K_Å": {"Hf": {"c": 0.059, "perpendicular to c": 0.059}, "O": {"c": 0.071, "perpendicular to c": 0.091}}}, "measured": ["Measured on HfO2 (P21/c): Debye temperature 484 K (polycrystal, from elastic constants, from sonic-resonance elastic moduli).", "Measured on HfO2 (phase not stated): heat capacity 60.25 J/(mol K) (298.15 K).", "Measured on HfO2 (phase not stated): heat capacity 60.3 J/(mol K), or 20.1 J/(K·mol of atoms) (298 K).", "Measured on HfO2 (phase not stated): heat capacity 60.25 J/(mol K), or 20.08 J/(K·mol of atoms) (298.15 K).", "Measured on HfO2 (P21/c): highest zone-centre phonon 773 cm⁻¹ (Raman scattering).", "Measured on HfO2 (hafnia): standard entropy 14.18 cal/(mol K) (298.15 K).", "Measured on HfO2 (phase not stated): standard entropy 14.18 cal/(mol K), or 19.78 J/(K·mol of atoms) (298 K).", "Measured on HfO2 (monoclinic, P21/c): standard entropy 59.4 J/(mol K) (298 K)."], "ground_state": {"method": "r²SCAN", "program": "dft", "energy_above_hull_meV_per_atom": 33, "magnetic_order": "none"}, "notes_on_the_results": {"notes": ["The zone's boundary is listed only where a wave doubles the cell. The softest mode there has 84% of its kinetic energy on Hf and 16% on O, and moves the atoms mostly perpendicular to c.", "The spectrum has no gap wider than 6 cm⁻¹.", "The remaining notes are on the crystal's structure and ground state.", "The crystal lies 33 meV per atom above another structure of this formula, a measured one (COD 1528988) in space group P2_1/c."]}, "run_times": {"this_property": ["r²SCAN single point, 36 runs: from 11 s (6 atoms, 128 k-points) to 89 s (24 atoms, 32 k-points) on 4 vCPUs (Intel Xeon), summing to 31 min.", "r²SCAN DFPT permittivity and Born charges with their ground state (6 atoms, 128 k-points, further k-points of its own for the field's response): 25 s on 4 vCPUs (Intel Xeon).", "phonopy, phonon spectrum and thermal properties from given force constants (6 atoms): 3 s on 4 vCPUs (AMD EPYC).", "phonopy, phonon density of states from given force constants (6 atoms): 2 s on 4 vCPUs (AMD EPYC).", "phonopy, phonon dispersion from given force constants (6 atoms): 2 s on 4 vCPUs (AMD EPYC).", "Together these used 2.1 vCPU-hours."]}}